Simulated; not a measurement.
{"formula": "GdTi6Sn4", "space_group": "R-3m", "property": "surface energy and work function", "of": {"face": "(0 0 0 1)", "termination": "Sn, with 3 Ti at 0.56 Å beneath it as cut"}, "method": {"name": "r²SCAN on a slab", "program": "dft", "known_error": "In our r²SCAN tests on four faces of Fe and Ni, work functions were 0.25 to 1.0 eV too low, and Fe's mean surface energy matched measurement; other magnets' are untested."}, "notes": ["The slab was started in the crystal's magnetic order, and no other was tried at the face.", "The surface stress is rough: in our test on one face of a metal, it went from 0.8 to 1.9 N/m with the mesh and the thickness.", "The moments are sizes, for each element's outermost atoms, however deep those lie. Each is within a sphere whose radius is about 0.4 of its atom's shortest bond, so a change in that bond at the face changes the value by that alone.", "The cut breaks 20.5 Ti–Sn (2.87 Å) and 20.5 Ti–Ti (3.28 Å) bonds per nm², for the two new faces together.", "The slab is bare and stoichiometric. A learned potential (PET-OMat, with Tb for Gd) chose its cut and starting positions, from which r²SCAN relaxed it. A reconstruction may have been missed, and no other thickness was tried.", "The values leave out spin–orbit coupling.", "The remaining notes are on the crystal's structure and ground state.", "r²SCAN can give a metal moments that are too large, or that the real one lacks, and can choose the wrong order."], "caution": "The crystal's structure or ground state is in some doubt; see the notes after the results.", "values": {"surface_energy_J_per_m2": 1.35, "work_function_eV": 4.66, "tensile_surface_stress_averaged_over_directions_N_per_m": 2.2, "outer_atoms_move_out_from_slab_middle_A": {"Sn": 0.16}, "moment_within_spheres_of_topmost_atoms_μB": {"Ti": 1.15, "Gd": 7.15}, "their_moment_within_spheres_in_the_crystal_μB": {"Ti": 0.9, "Gd": 7.15}}, "structure": {"cell": {"a": 5.816, "c": 22.916}, "sites": [["Gd", "3a", 0, 0, 0], ["Ti", "18h", 0.1606, 0.8394, 0.4379], ["Sn", "6c", 0, 0, 0.1292], ["Sn", "6c", 0, 0, 0.3319]], "relaxed_in": "r²SCAN", "starting_structure": "a calculated one from the Open Quantum Materials Database", "slab": {"atoms": 22, "thickness_A": 15.3, "surface_cell": {"a": 5.82, "b": 5.82, "gamma": 120.0}}}, "ground_state": {"method": "r²SCAN", "program": "dft", "energy_above_hull_meV_per_atom": 0, "magnetic_order": "ferrimagnetic", "kind_of_order_is_decided_in_this_method": false}, "notes_on_the_results": {"notes": ["Another cut of this face gives 1.4 J/m², as the mean of its two sides.", "The remaining notes are on the crystal's structure and ground state.", "The magnetic order is undecided, since the lowest states are too close to rank with confidence."]}, "run_times": {"this_property": ["The learned potential PET-OMat, first guess at the structure, which DFT may not use (11 atoms): 8 s on 4 vCPUs (AMD EPYC).", "The learned potential PET-OMat, screening and relaxations of candidate slabs, 4 runs (at most 96 atoms): from 42 s (1 face) to 2.3 min (12 faces) on 16 vCPUs, summing to 4.7 min.", "r²SCAN relaxation in a fixed cell, 5 runs (spin-polarised, cell with vacuum): from 35 s (22 atoms, 49 k-points, 4 steps) to 9.3 min (66 atoms, 21 k-points, 7 steps) on 16 vCPUs (AMD EPYC), summing to 21 min.", "r²SCAN single point, 9 runs (spin-polarised): from 46 s (22 atoms, 100 k-points, cell with vacuum) to 7.3 min (66 atoms, 40 k-points, cell with vacuum) on 16 vCPUs (AMD EPYC), summing to 25 min.", "Together these used 13 vCPU-hours.", "These runs were for 5 cuts of its faces together."]}}